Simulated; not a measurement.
{"formula": "Ba2Rh4BiSb3", "space_group": "P-4m2", "property": "plasma frequency and Fermi velocity", "method": {"name": "r²SCAN", "program": "The DFT code and BoltzTraP2 26.3.1", "known_error": "In our tests on 28 metals, its plasma frequencies missed the measured ones by 13% in the median and were mostly too high, most of all in the magnets Fe and FeSn, at 1.7 and 2.6 times the measured."}, "notes": ["BoltzTraP2 interpolated the bands from 228 irreducible k-points. The sums over the Fermi surface are at 300 K, without spin–orbit coupling. The plasma frequency is Drude's, unscreened. All electrons are taken to have one mean free path λ, which isn't calculated. Correlations that make electrons heavier are left out."], "structure": {"cell": {"a": 4.725, "c": 10.602}, "sites": [["Ba", "2g", 0, 0.5, 0.2468], ["Rh", "1a", 0, 0, 0], ["Rh", "1b", 0.5, 0.5, 0], ["Rh", "2g", 0, 0.5, 0.6274], ["Bi", "1c", 0.5, 0.5, 0.5], ["Sb", "1d", 0, 0, 0.5], ["Sb", "2g", 0, 0.5, 0.8806]], "relaxed_in": "r²SCAN", "starting_structure": "a calculated one from the Alexandria database"}, "values": {"plasma_frequency_eV": 3.66, "rms_fermi_velocity_1e5_m_per_s": 4.25, "resistivity_times_mean_free_path_1e-16_ohm_m2": 16.2, "lowest_plasma_frequency_eV": 1.8, "highest_plasma_frequency_eV": 4.29, "resistivity_times_mean_free_path_along_best_axis_1e-16_ohm_m2": 11.7, "resistivity_times_mean_free_path_along_worst_axis_1e-16_ohm_m2": 67.5}, "ground_state": {"method": "r²SCAN", "program": "dft", "energy_above_hull_meV_per_atom": 40, "magnetic_order": "none"}, "notes_on_the_results": {"notes": ["The plasma frequency is 4.29 eV in the ab plane and 1.80 along c, with a root mean square of 3.66. On their own k-mesh, these sums have 0.67 states per eV and atom at the Fermi level.", "The resistivity times λ is 11.7 × 10⁻¹⁶ Ω m² in the ab plane and 67.5 along c, with a harmonic mean of 16.2."]}, "run_times": {"this_property": ["r²SCAN single point with band energies (10 atoms, 196 k-points, bands at 40 k-points): 30 s on 4 vCPUs (AMD EPYC).", "r²SCAN single point with band energies, 4 runs (10 atoms, 196 k-points): from 16 s (bands at 105 k-points) to 45 s (bands at 320 k-points) on 16 vCPUs (AMD EPYC), summing to 2.0 min.", "BoltzTraP2, band interpolation and Boltzmann transport, 3 runs (10 atoms, 8 bands): from 5 s (40 irreducible k-points) to 7 s (228 irreducible k-points) on 4 vCPUs (AMD EPYC), summing to 18 s.", "Together these used 35 vCPU-minutes."]}}